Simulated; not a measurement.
{"formula": "CuInSe2", "space_group": "I-42d", "property": "vacancy", "of": {"defect": "Se vacancy", "charge": 0}, "method": {"name": "r²SCAN supercell, relaxed in a fixed cell", "program": "dft", "known_error": "In 25 pure metals the vacancy's energy was 0.3 eV from the measured one on average and up to 1.1 eV off; no alloy or metallic compound was checked, and of magnetic compounds only two oxides, whose O vacancies were 0.3 and 0.9 eV too high."}, "notes": ["It is in a supercell of 48 atoms that repeats every 10.9 Å.", "In the compound the chemical potential of Se is at most its element's, and wherever it is lower, the vacancy costs less by as much.", "The remaining notes are on the crystal's structure and ground state.", "r²SCAN puts Cu's and Ag's filled d levels too high, so such a compound's gap is typically 0.6 to 1.1 eV too narrow, and can close."], "values": {"formation_energy_with_its_atom_put_in_its_element_eV": 2.27, "the_same_with_no_atom_moved_eV": 3.48, "element_as": "trigonal Se (space group P3_121)", "change_of_net_moment_muB": 0.0}, "structure": {"cell": {"a": 5.803, "c": 11.672}, "sites": [["Cu", "4a", 0, 0, 0], ["In", "4b", 0, 0, 0.5], ["Se", "8d", 0.2203, 0.25, 0.125]], "relaxed_in": "r²SCAN", "starting_structure": "a measured one from the Crystallography Open Database"}, "ground_state": {"method": "r²SCAN", "program": "dft", "energy_above_hull_meV_per_atom": 0, "magnetic_order": "none"}, "notes_on_the_results": {"notes": ["Relaxing moves the nearest atoms: 2 Cu by 0.58 Å outwards on average; 2 In by 0.48 Å inwards on average. The only distance that shortens by 0.4 Å or more, to under 3.6 Å, is In–In, from 4.12 to 3.02 Å.", "A learned potential (PET-OMat) gave DFT its first guess. It also pushed the atoms around this vacancy to look for other minima, and the lowest that it reached in that way led DFT to the same energy as another starting structure. From the undistorted crystal, DFT reached the same energy."]}, "run_times": {"this_property": ["The learned potential PET-OMat, relaxations of a supercell with a vacancy (47 atoms, 1 defect position): 34 s on 16 vCPUs (AMD EPYC).", "r²SCAN relaxation in a fixed cell, 4 runs (18 k-points): from 4.6 min (47 atoms, 5 steps) to 23 min (47 atoms, 14 steps) on 16 vCPUs, summing to 44 min.", "r²SCAN single point, 9 runs: from 30 s (8 atoms, 840 k-points) to 83 min (47 atoms, 140 k-points) on 16 vCPUs, summing to 2.0 h.", "r²SCAN single point (8 atoms, 108 k-points): 26 s on 4 vCPUs (AMD EPYC).", "Together these used 44 vCPU-hours.", "Its runs, timed or not, include those on the perfect crystal, but not any shared ones behind its element's energy."]}}